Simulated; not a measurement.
{"step": "As–H + NH₃ → As–NH₂ + H₂", "site": "a dangling bond on As, backed by one As, one Ga and one In", "place": "1.3 Å into the In₀.₅Ga₀.₅As from interface 1, the upper As-terminated (001) face of In₀.₅Ga₀.₅As under Al₂O₃", "stack": "Al₂O₃ on As-terminated In₀.₅Ga₀.₅As(001)", "series": ["a molecule that takes the H off one passivated site (at H105, a dangling bond on As, backed by one As, one Ga and one In) in a stack of Al₂O₃ on As-terminated In₀.₅Ga₀.₅As(001), by the molecule", "the step X–H + NH₃ → X–NH₂ + H₂ (X is the site's own atom), at the dangling bonds in a stack of Al₂O₃ on As-terminated In₀.₅Ga₀.₅As(001)"], "model": "The clean cell has 247 atoms and is 11.8 × 11.7 Å in the plane. It repeats 20 Å of In₀.₅Ga₀.₅As and 12 Å of amorphous Al₂O₃, with no vacuum. The cell is a periodic stack of 20 Å of In₀.₅Ga₀.₅As(001), at its own r²SCAN lattice in the plane, and 12 Å of amorphous Al₂O₃, of about 3.2 g/cm³. The alloy is ordered, with In and Ga in alternate planes that are normal to the interface. The channel's two faces have 13 As–Al and 4 As–H bonds, and 4 As–As between their own atoms. The film has just enough oxygen to close every shell. The learned potentials NEP89 and PET-MAD melted the film and cooled it over about 110 ps, with restraints that kept the faces' chosen bonds, the layers and a small dipole, and kept it from crystallising. It was chosen from several such quenches for a clean gap and a weak field in the channel, in r²SCAN. r²SCAN made and undid 12 defects in it, to let it settle, and relaxed its atoms and its period. A real interface has many local structures, and this is only one model. Its faces' As was allowed to bond to the film's metal but not to O, which sets a large dipole. Seven As atoms there are threefold. In HSE06 the film's bands, and probably its defects' levels with them, lie 1.7 eV lower against the channel than on a cation-terminated (001) face, and the barrier for electrons is 1.1 eV in place of 2.8. Measured barriers are nearer the latter.", "method": "Plane-wave PAW DFT in our DFT code, with waves that fade out about a cutoff of 510 eV and end at 561, the one k-point (¼, ¼, ¼) and 0.01 eV of Gaussian smearing. A model of springs sketched routes for this step, with its possible partners and the sides from which they meet. A learned potential followed those, and proposed 3 routes. The meta-GGA r²SCAN took a single point at each one's top, and relaxed the ends of each, with all atoms free in a fixed lattice. It ran a climbing-image nudged elastic band of five inner images on 1 of them. That path dipped under an end, so it was run again from the dip. The screened hybrid HSE06 then relaxed that route's ends and band again. The values in the double range-separated hybrid HISS are single points on HSE06's structures. The values in r²SCAN+rVV10 and the GGA RPBE are single points on r²SCAN's structures. The periodic images of each stage's fitted dipole are removed by this study's own model of layered dielectrics. Every functional's start, top and end were solved with a search for lower electronic states. This is one step at one site of one model, and another mechanism can be lower. The energies have no vibrations, tunnelling or temperature.", "known_errors": "Against 10 measured activation energies of H₂'s reaction with dangling bonds and of the H's loss, with zero-point terms, HSE06 was 0.35 eV off on average (16% of their size). That missed our marks, but beat predicting no change between like cases. The others' mean misses were: HISS 0.36 eV (17%), r²SCAN 0.39 eV (18%). At the Si and Ge of a channel, its barriers counted from H₂ in the gas were on average 0.33 eV too low (21%), and its energies to free an H atom 0.48 eV too high (18%). Some of the measured barriers count from H₂ dissolved in the oxide, which could move that first error by 0.1 eV (6%) either way. Those are all in Si, SiGe, SiC or SiO₂, and no other material's, passivant's or step's energy was checked. In 162 cases drawn at random, a wider search from another seed found a top over 0.1 eV lower in r²SCAN for 11, by up to 1.05 eV (65% of its barrier). In 124 cases, VASP's r²SCAN barrier on the same structures differed by 0.01 eV on average (0.9%).", "notes": ["In HSE06 and r²SCAN an atom over 5 Å away moves by over 0.4 Å between the ends, so the energies may include a change in the stack itself.", "The two paths differ in whether O167–Al173 changes, so some of the functionals' spread may come from that."], "conventions": "The reaction energy is the end's less the start's. Each is this route's own local minimum, with the reactants or the products side by side, and their lowest form can lie well under it. Atoms keep their numbers in the clean stack, but for added ones and the site's own H, which follow those, and z runs across the layers. Each near atom is given in one periodic image, so a bond may cross the cell's edge. An IAO charge is an atom's charge in our DFT code's intrinsic atomic orbitals.", "bonds_in_HSE06": {"broken": ["As99–H248", "O137–Al138", "O187–Al230", "Al189–O222", "Al190–N249", "N249–H252"], "formed": ["As99–N249", "Al155–O164", "Al184–O214", "O187–Al194", "Al200–N249", "H248–H252"]}, "barrier_eV": {"HSE06": 2.17, "HISS": 2.44, "r²SCAN": 2.08, "r²SCAN+rVV10": 2.06, "RPBE": 1.78}, "reverse_barrier_eV": {"HSE06": 1.0, "HISS": 1.15, "r²SCAN": 0.98, "r²SCAN+rVV10": 0.97, "RPBE": 0.89}, "reaction_energy_eV": {"HSE06": 1.18, "HISS": 1.29, "r²SCAN": 1.1, "r²SCAN+rVV10": 1.09, "RPBE": 0.89}, "eV over the neutral passivated site alone and NH₃ in the gas": {"start": {"HSE06": -0.49, "HISS": -0.6, "r²SCAN": -0.71, "r²SCAN+rVV10": -0.97, "RPBE": 0.14}, "top": {"HSE06": 1.69, "HISS": 1.84, "r²SCAN": 1.37, "r²SCAN+rVV10": 1.09, "RPBE": 1.92}, "end": {"HSE06": 0.69, "HISS": 0.69, "r²SCAN": 0.4, "r²SCAN+rVV10": 0.12, "RPBE": 1.03}}, "agreement_of_the_functionals": {"spread_of_the_barrier": "0.66 eV, or 30% of HSE06's barrier", "all_give_the_reaction_energy_one_sign": true}, "paths": {"HSE06": {"distance_along_it_angstrom": [0.0, 2.08, 3.51, 5.35, 7.53, 9.66, 11.74], "uncorrected_energy_eV": [0.0, 0.43, 1.17, 2.17, 1.69, 1.51, 1.18], "lengths_angstrom": {"As99–H248": [1.52, 1.52, 1.51, 1.95, 3.19, 3.33, 3.14], "As99–N249": [3.61, 3.57, 2.92, 2.09, 1.97, 1.87, 1.94], "O137–Al138": [2.02, 2.53, 2.59, 2.6, 2.57, 2.57, 2.58], "Al155–O164": [2.68, 2.19, 2.04, 2.02, 2.02, 2.05, 2.03], "Al184–O214": [2.5, 2.34, 2.17, 2.15, 2.16, 2.22, 2.17], "O187–Al194": [2.75, 1.91, 1.92, 1.92, 1.92, 1.92, 1.92], "O187–Al230": [1.89, 2.73, 2.83, 2.8, 2.83, 2.85, 2.77], "Al189–O222": [2.01, 2.74, 3.11, 3.27, 3.31, 3.28, 3.23], "Al190–N249": [2.02, 2.12, 3.35, 3.51, 3.85, 3.92, 4.33], "Al200–N249": [4.23, 4.1, 4.1, 3.57, 3.33, 3.13, 2.22], "H248–H252": [2.27, 2.15, 2.34, 2.06, 1.35, 0.75, 0.75], "N249–H252": [1.02, 1.02, 1.01, 1.02, 1.06, 2.12, 2.6]}}, "r²SCAN": {"distance_along_it_angstrom": [0.0, 2.09, 3.43, 5.44, 7.87, 11.05, 11.72], "uncorrected_energy_eV": [0.0, 0.41, 1.12, 2.08, 1.76, 1.15, 1.1], "lengths_angstrom": {"As99–H248": [1.52, 1.52, 1.51, 2.0, 3.24, 3.44, 3.14], "As99–N249": [3.61, 3.58, 2.99, 2.1, 1.96, 1.96, 1.96], "O137–Al138": [2.04, 2.59, 2.64, 2.64, 2.63, 2.63, 2.63], "Al155–O164": [2.69, 2.19, 2.05, 2.02, 2.03, 2.03, 2.03], "O167–Al173": [2.29, 2.61, 2.62, 2.71, 2.71, 2.68, 2.71], "Al184–O214": [2.53, 2.37, 2.19, 2.16, 2.2, 2.21, 2.18], "O187–Al194": [2.76, 1.91, 1.92, 1.92, 1.92, 1.92, 1.92], "O187–Al230": [1.89, 2.75, 2.86, 2.83, 2.87, 2.8, 2.8], "Al189–O222": [2.02, 2.74, 3.11, 3.28, 3.32, 3.25, 3.24], "Al190–N249": [2.02, 2.12, 3.29, 3.5, 3.89, 4.3, 4.33], "Al200–N249": [4.23, 4.12, 4.12, 3.57, 3.24, 2.23, 2.2], "H248–H252": [2.25, 2.14, 2.25, 2.07, 1.21, 0.74, 0.75], "N249–H252": [1.02, 1.02, 1.01, 1.02, 1.11, 2.42, 2.59]}}}, "hydrogen's_vibrations_in_r²SCAN": {"moving_atoms_with_all_others_held": ["H248", "H252"], "harmonic_modes_per_cm": {"start": [550, 632, 1060, 1253, 2123, 3276], "top": [550, 813, 1010, 1098, 1206, 3288], "end": [196, 289, 424, 500, 530, 4273]}, "note": "The top's unstable mode needs atoms that are held here, so it isn't among these, and the top's zero-point term keeps a mode too many.", "zero_point_energy_to_add_eV": {"barrier": {"H": -0.058, "D": -0.041}, "reverse_barrier": {"H": 0.109, "D": 0.077}, "reaction_energy": {"H": -0.166, "D": -0.118}}}, "rates": {"about": "Estimates as (kT/h) exp(−barrier/kT), with any zero-point term above, and with no entropy or tunnelling. They are for atoms that already lie as at that end, so the supply of a reactant isn't in them. A barrier under 0.15 eV has none, nor has a path with no top between its ends, or an end that is held or that lies over a dip. The isotope ratio is from the harmonic partition functions of the modes above. An error of 0.1 eV is a factor of 18 at 125 °C, and of 6 at 400 °C.", "forward at 125 °C": {"log10_per_second": {"HSE06": -13.8, "HISS": -17.2, "r²SCAN": -12.7, "r²SCAN+rVV10": -12.4, "RPBE": -8.9}, "spread_in_decades": 8.3, "rate_over_that_with_D_for_every_moving_H": 1.6}, "forward at 400 °C": {"log10_per_second": {"HSE06": -2.7, "HISS": -4.7, "r²SCAN": -2.0, "r²SCAN+rVV10": -1.8, "RPBE": 0.3}, "spread_in_decades": 5.0, "rate_over_that_with_D_for_every_moving_H": 1.3}, "reverse at 125 °C": {"log10_per_second": {"HSE06": -1.1, "HISS": -3.0, "r²SCAN": -0.9, "r²SCAN+rVV10": -0.7, "RPBE": 0.3}, "spread_in_decades": 3.3, "rate_over_that_with_D_for_every_moving_H": 0.7}, "reverse at 400 °C": {"log10_per_second": {"HSE06": 4.8, "HISS": 3.7, "r²SCAN": 5.0, "r²SCAN+rVV10": 5.1, "RPBE": 5.7}, "spread_in_decades": 2.0, "rate_over_that_with_D_for_every_moving_H": 1.0}}, "electrons_in_HSE06": {"gap of In₀.₅Ga₀.₅As, eV": 0.52, "start": {"iao_charges": {"H248": -0.03, "N249": -0.72, "H250": 0.31, "H251": 0.31, "H252": 0.32, "As99": 0.05}}, "top": {"iao_charges": {"H248": -0.24, "N249": -0.64, "H250": 0.31, "H251": 0.32, "H252": 0.32, "As99": 0.35}, "localised orbitals over the valence edge of In₀.₅Ga₀.₅As": [{"eV": 1.36, "spin": "both", "filling": 0.0, "largest_shares": {"As99": 0.18, "In91": 0.12, "H248": 0.07, "N249": 0.04}}]}, "end": {"iao_charges": {"H248": 0.01, "N249": -0.73, "H250": 0.31, "H251": 0.3, "H252": 0.01, "As99": 0.32}}}, "ends_in_HSE06": {"start": [{"atom": "H248", "bonds_angstrom": {"As99": 1.517}}, {"atom": "N249", "bonds_angstrom": {"H252": 1.021, "H250": 1.022, "H251": 1.025, "Al190": 2.021}, "bond_angles_degrees": [104.8, 105.8, 106.0, 109.2, 111.0, 119.2]}, {"atom": "H250", "bonds_angstrom": {"N249": 1.022}}, {"atom": "H251", "bonds_angstrom": {"N249": 1.025}}, {"atom": "H252", "bonds_angstrom": {"N249": 1.021}}, {"atom": "As99", "bonds_angstrom": {"H248": 1.517, "As104": 2.487, "Ga92": 2.588, "In91": 2.628}, "bond_angles_degrees": [97.8, 102.4, 104.1, 111.2, 118.0, 120.1]}], "end": [{"atom": "H248", "bonds_angstrom": {"H252": 0.749}}, {"atom": "N249", "bonds_angstrom": {"H250": 1.017, "H251": 1.019, "As99": 1.944, "Al200": 2.217}, "bond_angles_degrees": [96.5, 100.5, 101.9, 102.8, 103.6, 145.8]}, {"atom": "H250", "bonds_angstrom": {"N249": 1.017}}, {"atom": "H251", "bonds_angstrom": {"N249": 1.019}}, {"atom": "H252", "bonds_angstrom": {"H248": 0.749}}, {"atom": "As99", "bonds_angstrom": {"N249": 1.944, "As104": 2.497, "Ga92": 2.617, "In91": 2.642}, "bond_angles_degrees": [97.9, 103.3, 106.0, 110.5, 118.4, 118.7]}]}, "near_atoms_in_HSE06_angstrom": {"start": {"H252": [-0.34, 0.3, 0.47], "N249": [-0.77, 1.23, 0.46], "H251": [-1.58, 1.15, -0.17], "H250": [-0.1, 1.82, -0.03], "O170": [0.51, -1.11, 1.57], "H248": [-1.11, -1.21, -1.03], "As99": [-1.39, -0.8, -2.46], "Al200": [0.1, -2.83, 1.29], "Al185": [-1.1, -0.9, 2.65], "Al119": [2.04, -0.41, 2.23], "O217": [-2.51, 0.06, 2.07], "O229": [-1.61, -2.45, 1.92], "O228": [-0.2, 0.71, 3.2], "O222": [-1.07, 3.49, 1.92], "As100": [2.54, 0.87, -2.0], "Al190": [-1.35, 1.71, 2.33], "Ga92": [0.74, 0.13, -3.61], "O232": [2.63, 1.31, 2.21], "O151": [3.37, -1.2, 1.31], "As104": [-3.32, 0.71, -2.0], "O128": [1.75, -3.47, 0.66], "Al113": [-0.6, 4.33, 0.35], "As97": [-0.05, 3.61, -1.95], "O201": [2.37, 3.36, 0.57], "O153": [-0.68, -4.0, -0.04], "Al210": [-4.21, -0.48, 1.92], "Al180": [3.39, -2.97, 1.06], "In89": [-2.21, 2.79, -3.25], "Al135": [0.93, -4.67, -0.42], "Al230": [-1.72, -4.01, 2.84], "In91": [-2.49, -2.96, -3.47], "As103": [4.44, -0.76, -2.32], "O247": [-4.39, 2.79, -0.24], "As83": [-0.69, 1.54, -5.03], "As84": [1.89, -1.6, -4.95], "O214": [0.7, 5.6, 0.7], "In95": [3.39, -2.98, -3.32], "Al155": [-4.17, 2.36, 3.1], "Al184": [0.68, -5.34, 3.07], "As98": [2.44, -5.15, -2.14], "Al189": [-2.19, 4.68, 3.09], "O164": [-4.95, 0.47, 4.82], "O137": [4.91, -2.04, 4.66], "O187": [-1.02, -5.75, 3.03], "Al194": [-0.47, 5.28, 5.62], "Al138": [4.61, -3.96, 5.23]}, "top, those over 0.1 Å from the start": {"H252": [0.0, 0.0, 0.0], "N249": [-0.7, 0.45, -0.59], "H251": [-1.53, 0.66, -0.05], "H250": [-0.33, 1.32, -0.98], "H248": [-0.31, -1.89, -0.77], "As99": [-1.2, -0.84, -2.15], "Al200": [-0.06, -2.73, 0.91], "Al185": [-1.01, -0.88, 2.6], "O217": [-2.4, 0.19, 2.02], "O229": [-1.76, -2.27, 1.7], "O222": [-0.94, 2.86, 1.46], "Al190": [-1.46, 1.69, 2.6], "Ga92": [0.79, 0.04, -3.59], "Al113": [-0.53, 4.07, 0.28], "As97": [0.0, 3.58, -2.03], "O201": [2.44, 3.36, 0.48], "O153": [-0.75, -4.2, -0.15], "Al210": [-4.1, -0.49, 1.83], "Al135": [0.89, -4.8, -0.41], "Al230": [-1.87, -3.7, 2.72], "In91": [-2.41, -3.03, -3.25], "O247": [-4.33, 2.74, -0.07], "As84": [1.95, -1.68, -4.92], "O214": [0.65, 5.5, 0.82], "In95": [3.42, -3.08, -3.24], "Al155": [-4.23, 2.11, 3.41], "Al184": [0.61, -5.44, 2.82], "As98": [2.48, -5.3, -2.07], "Al189": [-2.52, 4.9, 3.47], "O164": [-4.92, 0.72, 4.7], "O137": [4.99, -1.67, 4.4], "O187": [-0.86, -6.21, 3.43], "Al194": [-0.54, 5.47, 5.32], "Al138": [4.59, -4.09, 5.26]}, "end, those over 0.1 Å from the start": {"H252": [1.64, -1.59, -1.54], "N249": [-0.74, -1.18, -0.57], "H251": [-1.53, -0.81, -0.04], "H250": [-0.01, -0.48, -0.44], "O170": [0.52, -1.15, 1.71], "H248": [1.42, -2.29, -1.67], "As99": [-1.29, -0.89, -2.41], "Al200": [-0.12, -2.68, 0.95], "O217": [-2.42, 0.19, 2.05], "O229": [-1.81, -2.26, 1.78], "O228": [-0.23, 0.69, 3.31], "O222": [-0.95, 2.9, 1.48], "Al190": [-1.47, 1.69, 2.58], "As104": [-3.22, 0.62, -1.94], "Al113": [-0.54, 4.06, 0.26], "As97": [0.04, 3.52, -2.02], "O201": [2.44, 3.39, 0.49], "O153": [-0.77, -4.1, -0.16], "Al210": [-4.11, -0.48, 1.84], "Al135": [0.87, -4.75, -0.39], "Al230": [-1.9, -3.72, 2.75], "In91": [-2.45, -3.06, -3.37], "O247": [-4.34, 2.74, -0.09], "As84": [1.96, -1.68, -4.93], "O214": [0.63, 5.53, 0.8], "In95": [3.47, -3.08, -3.28], "Al155": [-4.23, 2.13, 3.41], "Al184": [0.59, -5.42, 2.83], "As98": [2.45, -5.26, -2.05], "Al189": [-2.53, 4.9, 3.47], "O164": [-4.93, 0.73, 4.7], "O137": [4.98, -1.66, 4.42], "O187": [-0.87, -6.2, 3.44], "Al194": [-0.56, 5.49, 5.33], "Al138": [4.58, -4.07, 5.26]}}, "run_times": ["r²SCAN relaxation in our DFT code (247 atoms): 162 s on 16 vCPUs (AMD EPYC).", "r²SCAN single point with a search for lower states in our DFT code, 4 runs (247 to 251 atoms): 108 to 140 s each on 32 vCPUs (AMD EPYC).", "sketches of the reaction's routes from a model of springs, 2 runs: 5 to 6 s each on 2 vCPUs (AMD EPYC, Intel Xeon).", "searches for saddles and their ends with a learned potential, and not DFT, 2 runs (251 atoms): 64 to 90 s each on one shared H100.", "r²SCAN single point in our DFT code, 10 runs (251 atoms): 61 to 358 s each on 16 vCPUs (AMD EPYC, Intel Xeon).", "r²SCAN relaxation of a reaction's end in our DFT code, 22 runs (251 atoms): 164 to 778 s each on 16 vCPUs (AMD EPYC, AMD EPYC 9755, Intel Xeon).", "r²SCAN elastic band in our DFT code, 4 runs (251 atoms): 1,243 to 3,510 s each on 32 vCPUs (AMD EPYC, Intel Xeon).", "HSE06 relaxation in our DFT code (247 atoms): 280 s on 32 vCPUs (AMD EPYC).", "HSE06 single point with a search for lower states in our DFT code (247 atoms): 54 s on one H200.", "HSE06 relaxation of a reaction's end in our DFT code (251 atoms): 437 s on 32 vCPUs (Intel Xeon).", "HSE06 relaxation of a reaction's end in our DFT code (251 atoms): 22 s on one H100.", "HSE06 elastic band in our DFT code (251 atoms): 243 s on one H100.", "HSE06 single point with a search for lower states in our DFT code, 3 runs (251 atoms): 54 to 63 s each on one H100.", "HISS single point with a search for lower states in our DFT code, 3 runs (251 atoms): 70 to 83 s each on one H100.", "HISS single point with a search for lower states in our DFT code (247 atoms): 81 s on one H200.", "RPBE single point with a search for lower states in our DFT code, 4 runs (247 to 251 atoms): 78 to 337 s each on 32 vCPUs (AMD EPYC, Intel Xeon).", "r²SCAN+rVV10 single point with a search for lower states in our DFT code, 4 runs (247 to 251 atoms): 88 to 366 s each on 32 vCPUs (AMD EPYC, Intel Xeon).", "r²SCAN displacements of hydrogen in our DFT code, 3 runs (251 atoms): 750 to 1,425 s each on 16 vCPUs (AMD EPYC, Intel Xeon Platinum 8375C).", "search of the reaction's routes with the learned potential PET-MAD (251 atoms): 1,195 s on 16 vCPUs (AMD EPYC)."]}